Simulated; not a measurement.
{"formula": "Ba2CuZn3", "space_group": "Fmmm", "property": "orbital make-up of the electronic states", "method": {"name": "r²SCAN, with Löwdin's projections of the states", "program": "our DFT code", "known_error": "In our tests on 61 crystals, our DFT code and VASP agreed within 0.05 eV on a centre and 1 point on a share nine times in ten, but another choice of orbitals often changes a share by 10 to 60% of itself, and typically moves a centre by 0.1 eV, or by 0.3 for an early metal's d and 0.7 for a metal's p."}, "notes": ["Our DFT code projects the states on free atoms' orbitals, made orthogonal by Löwdin's method, and our own script averages over energy, so counts and shares are approximate.", "A shell's centre is the mean energy of the middle 80% of its filled states, over all its element's atoms, and its marks are the means around their 10% and 90% points. Its count includes its share of the bonds, so a formally empty shell has one too.", "In our tests against measurement (in arXiv:1505.05245 and arXiv:2007.11150), r²SCAN put the d states of Zn and Cd 1.6 to 3.2 eV too high.", "Energies are from the Fermi level, and states are counted down to −12 eV, or −17 for Ba 5p and Zn 3d. A shell may have gaps between its marks, so its centre is a mean and needn't be a level. Weight in a distant band can pull a mark far out, and the centre too.", "Densities of states are of both spins, and are converged to about 5%, except beside narrow peaks and in dips. Those at the Fermi level are averaged over about 0.1 eV, so beside a steep edge they take in its tail.", "The empty d shell of Ba is projected on for the shares, and not for the counts.", "The d shell of Ba is wide enough to take in part of the neighbours' states, so its weight at the Fermi level can be too high.", "These states are calculated without spin–orbit coupling, which would split Ba 5p."], "caution": "Some of these results are doubtful; see the notes after them.", "values": {"filled_shells": {"Ba 5p": {"electrons_per_atom": 6.0, "centre_eV": -13.97, "lower_mark_eV": -14.2, "upper_mark_eV": -13.8}, "Cu 3d": {"electrons_per_atom": 9.9, "centre_eV": -2.86, "lower_mark_eV": -3.2, "upper_mark_eV": -2.6}, "Zn 3d": {"electrons_per_atom": 10.0, "centre_eV": -7.44, "lower_mark_eV": -7.7, "upper_mark_eV": -7.2}}, "states_at_the_fermi_level_per_eV_per_atom": 0.59, "mean_states_per_eV_per_atom_in_ranges_from_the_fermi_level": {"−1.5 to 0 eV": 0.44, "−0.3 to 0 eV": 0.59, "0 to 0.3 eV": 0.65, "0 to 1.5 eV": 0.85}, "shares_at_the_fermi_level_percent": {"Ba 5d": 49, "Cu 3d": 1, "the rest": 49}, "states_at_the_fermi_level_per_eV_per_atom_of_its_element": {"Ba 5d": 0.88, "Cu 3d": 0.05, "Zn 3d": 0.005}}, "structure": {"cell": {"a": 9.163, "b": 9.069, "c": 15.78}, "sites": [["Ba", "8f", 0.25, 0.25, 0.25], ["Ba", "8g", 0.2483, 0, 0], ["Cu", "8i", 0, 0, 0.1672], ["Zn", "8i", 0, 0, 0.3296], ["Zn", "16m", 0, 0.2443, 0.0851]], "relaxed_in": "r²SCAN", "starting_structure": "a calculated one from the Alexandria database"}, "ground_state": {"method": "r²SCAN", "program": "our DFT code", "energy_above_hull_meV_per_atom": 49, "magnetic_order": "none"}, "notes_on_the_results": {"notes": ["Within 1.5 eV of the Fermi level the density of states, per eV and atom and averaged over about 0.1 eV, is highest (1.34) at +0.60 eV. It stays above half of that from +0.18 to +1.03 eV. Within 1.5 eV of the Fermi level it is lowest (0.23) at −1.35 eV.", "The rest of the states lies in shells that aren't named, such as most elements' outer s, or in no orbital, as between the atoms. At the Fermi level it is so large that the named shells are a poor description. Most metals' empty p shells aren't projected on, so their neighbours' counts and shares take in part of that weight."]}, "run_times": {"this_property": ["Our DFT code, r²SCAN single point with density of states, 2 runs (12 atoms, 6×6×6 k-mesh, 11×11×11 k-mesh for the density of states): 47 to 49 s each on 16 vCPUs (AMD EPYC).", "Of these, the runs added for the analysis of the shells (methods run: r²SCAN) used 13 vCPU-minutes.", "Of these, the runs added for the analysis of the Fermi level (methods run: r²SCAN) used 13 vCPU-minutes.", "A calculation may also rest on runs that weren't added for it."]}}